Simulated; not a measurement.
{"formula": "ErTmO2S", "space_group": "P3m1", "property": "effective masses", "method": {"name": "r²SCAN without spin–orbit coupling or phonons, as the bare bands' conductivity masses, averaged over each edge's carriers at 300 K", "program": "Our DFT code and BoltzTraP2 26.3.1", "known_error": "We have no test with 4f electrons in the core, and in our tests against HSE06 with spin–orbit coupling, r²SCAN's mean masses were 8% off for the electrons of 12 semiconductors and 13% off for the holes of nine, which were mostly too light."}, "notes": ["A carrier's mass is the harmonic mean over directions.", "The distance to the next band is the least at one k-point, among the states within 0.1 eV of the edge.", "Real 4f levels, which are left out, can lie within the gap, and then take the place of a band edge.", "The remaining notes are on the crystal's structure and ground state.", "Er and Tm are calculated as trivalent, with their 4f electrons held in the core, so those moments and levels are left out. Their PAW files are pslibrary's, regenerated with an added f projector that was set by agreement with VASP.", "Tm's empty 4f level may really lie below the conduction band, and narrow the gap.", "The gap in r²SCAN is usually too narrow, unless a real 4f level lies inside it."], "structure": {"cell": {"a": 3.727, "c": 6.506}, "sites": [["Er", "1a", 0, 0, 0], ["Tm", "1b", "1/3", "2/3", 0.4323], ["O", "1a", 0, 0, 0.3467], ["O", "1b", "1/3", "2/3", 0.0888], ["S", "1c", "2/3", "1/3", 0.7155]], "relaxed_in": "r²SCAN", "starting_structure": "a calculated one from the Open Quantum Materials Database"}, "values": {"electron_mass_mₑ": 0.67, "electron_masses_by_direction_mₑ": {"in the ab plane": 0.62, "along c": 0.81}, "electron_density_of_states_mass_mₑ": 1.1, "effective_density_of_conduction_states_at_300_K_per_cm3": 2.7e+19, "conduction_bottom_at": "K", "distance_to_the_next_conduction_band_eV": 2.31, "hole_mass_mₑ": 1.0, "hole_masses_by_direction_mₑ": {"in the ab plane": 0.73, "along c": 6.1}, "hole_density_of_states_mass_mₑ": 2.9, "effective_density_of_valence_states_at_300_K_per_cm3": 1.2e+20, "valence_top_at": "A", "distance_to_the_next_valence_band_eV": 0.0}, "ground_state": {"method": "r²SCAN", "program": "our DFT code", "energy_above_hull_meV_per_atom": 1, "magnetic_order_without_4f_moments": "none"}, "notes_on_the_results": {"notes": ["Two bands meet at the valence top, to within 5 meV."]}, "run_times": {"this_property": ["Our DFT code, r²SCAN single point with band energies, 5 runs (5 atoms, 144 k-points): from 11 s (bands at 94 k-points) to 14 s (bands at 320 k-points) on 4 vCPUs (Intel Xeon), summing to 60 s.", "BoltzTraP2, band interpolation and Boltzmann transport (5 atoms, 4 bands, 487 irreducible k-points): 10 s on 4 vCPUs (Intel Xeon).", "Together these used 4.7 vCPU-minutes."]}}